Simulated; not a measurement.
{"formula": "Cs3Rb2TlCl6", "space_group": "C2/m", "property": "band gap", "method": {"name": "HSE06, without phonons or spin–orbit coupling, but for the values that name the coupling", "program": "dft", "known_error": "In our tests on ten halides of Tl or Pb, HSE06 without spin–orbit coupling missed the measured gap by 0.3 eV on average, either way."}, "notes": ["The change that spin–orbit coupling makes to the gap is from HSE06 made self-consistent with it.", "In our tests on five halides of Tl or Pb, HSE06's gap with the coupling was 0.4 to 1.0 eV narrower than the measured one.", "Coordinates of k are in the reciprocal axes of the conventional cell."], "structure": {"cell": {"a": 20.667, "b": 4.726, "c": 9.491, "beta": 103.65}, "sites": [["Cs", "2a", 0, 0, 0], ["Cs", "4i", 0.3337, 0, 0.6642], ["Rb", "4i", 0.334, 0, 0.1669], ["Tl", "2c", 0, 0, 0.5], ["Cl", "4i", 0.1613, 0, 0.593], ["Cl", "4i", 0.1704, 0, 0.0755], ["Cl", "4i", 0.4965, 0, 0.2632]], "relaxed_in": "r²SCAN+rVV10", "starting_structure": "a calculated one from the Alexandria database"}, "values": {"band_gap_eV": 5.07, "gap_type": "indirect", "valence_top_at": "zone-boundary point k = (0.5, 0.5, −0.5)", "conduction_bottom_at": "zone-boundary point k = (0, 0, 0.5)", "least_direct_gap_eV": 5.2, "least_direct_gap_at": "zone-boundary point k = (0, 0, 0.5)", "band_gap_with_spin_orbit_eV": 4.81, "least_direct_gap_with_spin_orbit_eV": 4.93}, "ground_state": {"method": "r²SCAN+rVV10", "program": "dft", "energy_above_hull_meV_per_atom": 32, "band_gap_eV": 4.43, "band_gap_with_spin_orbit_eV": 4.16, "magnetic_order": "none"}, "run_times": {"this_property": ["HSE06 single point with band energies, 2 runs (12 atoms): 24 s (15 k-points, bands at 8 k-points) and 27 s (10 k-points, bands at 2 k-points) on 16 vCPUs (Intel Xeon).", "HSE06+SOC single point with band energies (12 atoms, 10 k-points, bands at 2 k-points): 1.8 min on 16 vCPUs (Intel Xeon).", "Together these used 43 vCPU-minutes."]}}